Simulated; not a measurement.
{"formula": "NaAgSnCl6", "space_group": "P-31c", "property": "Mössbauer parameters", "of": {"nucleus": "119Sn"}, "method": {"name": "r²SCAN+rVV10", "program": "dft", "known_error": "In our tests its isomer shifts missed 27 measured ones by 0.12 mm/s on average, and its splittings were typically a quarter off, and too large for tin(II)."}, "notes": ["The parameters are for atoms at rest. Velocities are for the γ ray of 23.87 keV. The splitting has the sign of eQVzz, for the excited level's tabulated quadrupole moment Q of −132 mb (Stone, IAEA, INDC(NDS)-0833, 2021).", "The isomer shift is against CaSnO₃ or SnO₂, from the density at the nucleus by a straight line that is fitted to the measured shifts of 27 sites. How well it ranks similar crystals hasn't been tested.", "Spin–orbit coupling is left out, which can move the gradients at and beside Sn. In our tests it moved some heavy elements' by next to nothing, and Bi's in Bi₂Se₃ by over half.", "The remaining notes are on the crystal's structure and ground state.", "r²SCAN+rVV10 puts Cu's and Ag's filled d levels too high, so such a compound's gap is typically 1 to 2 eV too narrow, and can close."], "structure": {"cell": {"a": 6.631, "c": 11.56}, "sites": [["Na", "2c", "1/3", "2/3", 0.25], ["Ag", "2b", 0, 0, 0], ["Sn", "2d", "2/3", "1/3", 0.25], ["Cl", "12i", 0.0318, 0.3626, 0.6271]], "relaxed_in": "r²SCAN+rVV10", "starting_structure": "a calculated one from the Alexandria database"}, "values": {"sites": {"Sn": {"isomer_shift_mm_per_s": 0.78, "quadrupole_splitting_mm_per_s": -0.02, "Vzz_1e21_V_per_m2": 0.27, "asymmetry": 0, "Vzz_axis": "along c"}}}, "ground_state": {"method": "r²SCAN+rVV10", "program": "dft", "energy_above_hull_meV_per_atom": 15, "magnetic_order": "none"}, "notes_on_the_results": {"notes": ["By Löwdin's projections, Sn's valence shell holds 1.07 s and 1.75 p electrons, of which the p orbital along the axis of Vzz holds 0.58 electrons, and the two across it 0.59 each on average. These counts move charge from anions to cations, so they compare only between sites with like neighbours, and to about 0.03 electron. In our tests an imbalance of under 0.2 electron followed the gradient poorly. In a few test crystals an s electron was worth about +3.6 mm/s of shift, and a p electron −0.4."]}, "run_times": {"this_property": ["r²SCAN+rVV10 single point with electric field gradients (18 atoms, 144 k-points): 14 s on 16 vCPUs (Intel Xeon).", "r²SCAN+rVV10 single point (18 atoms, 144 k-points): 14 s on 16 vCPUs (Intel Xeon).", "Together these used 7.5 vCPU-minutes."]}}